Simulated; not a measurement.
{"formula": "Rb2CuRhBr6", "space_group": "P-3m1", "property": "effective masses", "method": {"name": "r²SCAN+rVV10 without spin–orbit coupling or phonons, as the bare bands' conductivity masses, averaged over each edge's carriers at 300 K", "program": "The DFT code and BoltzTraP2 26.3.1"}, "notes": ["A carrier's mass is the harmonic mean over directions.", "The distance to the next band is the least at one k-point, among the states within 0.1 eV of the edge.", "Spin–orbit coupling splits a degenerate valence top, and can make the holes' density-of-states mass lighter.", "The remaining notes are on the crystal's structure and ground state.", "r²SCAN binds monovalent Cu in halides too weakly against divalent Cu and the metal, by 0.3 to 0.5 eV for each Cu atom in our tests against measurement. So it makes the real CuCl, CuBr and CuI unstable, and halides with less Cu too stable.", "r²SCAN+rVV10 puts Cu's and Ag's filled d levels too high, so such a compound's gap is typically 1 to 2 eV too narrow, and can close."], "caution": "Some of these results are doubtful; see the notes after them.", "values": {"electron_mass_mₑ": 1.0, "electron_masses_by_direction_mₑ": {"in the ab plane": 0.76, "along c": 3.4}, "electron_density_of_states_mass_mₑ": 2.3, "effective_density_of_conduction_states_at_300_K_per_cm3": 9e+19, "conduction_bottom_at": "L", "distance_to_the_next_conduction_band_eV": 0.42, "hole_mass_mₑ": 9.0, "hole_masses_by_direction_mₑ": {"in the ab plane": 6.6, "along c": 33}, "hole_density_of_states_mass_mₑ": 22, "effective_density_of_valence_states_at_300_K_per_cm3": 2.6e+21, "valence_top_at": "A", "distance_to_the_next_valence_band_eV": 0.0}, "structure": {"cell": {"a": 7.255, "c": 6.175}, "sites": [["Rb", "2d", "1/3", "2/3", 0.2602], ["Cu", "1a", 0, 0, 0], ["Rh", "1b", 0, 0, 0.5], ["Br", "6i", 0.1634, 0.8366, 0.7349]], "relaxed_in": "r²SCAN+rVV10", "starting_structure": "a calculated one, made by putting other elements into a structure from the Materials Project or the Crystallography Open Database and relaxing it with the learned potential PET-OMat"}, "ground_state": {"method": "r²SCAN+rVV10", "program": "dft", "energy_above_hull_meV_per_atom": 19, "magnetic_order": "none"}, "notes_on_the_results": {"notes": ["The valence band comes within 0.02 eV of its top at L too.", "Two bands meet at the valence top, to within 5 meV.", "The gap of these bands, 0.48 eV, is well under HSE06's with spin–orbit coupling, 1.58, but HSE06 can overstate the gaps of such compounds, so either may be the nearer."], "on_the_method": {"known_error": "We have no test on bands as narrow as its holes', whose masses depend strongly on the functional, and whose real carriers often hop as small polarons."}}, "run_times": {"this_property": ["r²SCAN+rVV10 single point with band energies, 2 runs (10 atoms, 5×5×5 k-mesh): 9 s (bands at 31 k-points) and 10 s (bands at 1 k-point) on 4 vCPUs.", "r²SCAN+rVV10 single point with band energies, 4 runs (10 atoms, 5×5×5 k-mesh): from 5 s (bands at 194 k-points) to 15 s (bands at 320 k-points) on 16 vCPUs, summing to 46 s.", "BoltzTraP2, band interpolation and Boltzmann transport (10 atoms, 4 bands, 450 irreducible k-points): 4 s on 4 vCPUs (Intel Xeon).", "Together these used 14 vCPU-minutes."]}}